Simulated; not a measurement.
{"formula": "Co13Ni16", "space_group": "I-43m", "property": "electric field gradients and quadrupole couplings", "method": {"name": "r²SCAN", "program": "our DFT code", "known_error": "In our tests on 74 crystals, none a known magnet or with a U, 83 quadrupole couplings lay typically 10% from the measured ones, but small ones can be far off, and in four salts with nearly degenerate d orbitals Fe's Mössbauer splittings were mostly 1.6 to 3 times too large."}, "notes": ["The gradients are for atoms at rest. Vzz is the tensor's principal value of largest size. A coupling is the size of eQVzz/h, for the isotope's tabulated quadrupole moment Q (Stone, IAEA, INDC(NDS)-0833, 2021). A site's number counts its element's sites in the structure's order.", "The gradients are those of the magnetic state, whose order, uneven filling of the orbitals or slight distortion can give a site a gradient or an asymmetry that the structure's symmetry forbids. Where it makes a site's atoms differ, the largest is given. An NQR line leaves out the hyperfine field of that order, which would split it.", "The remaining notes are on the crystal's structure and ground state.", "r²SCAN puts the magnetic metals Cr, Fe and Co too low in energy beside many of their compounds, so one that has been made can seem unstable, most of all where that element is among its competing phases.", "r²SCAN can give a metal moments that are too large, or that the real one lacks, and can choose the wrong order."], "caution": "Some of these results are doubtful; see the notes after them.", "structure": {"cell": {"a": 8.556}, "sites": [["Co", "2a", 0, 0, 0], ["Co", "24g", 0.0917, 0.0917, 0.2808], ["Ni", "8c", 0.3241, 0.3241, 0.3241], ["Ni", "24g", 0.1421, 0.1421, 0.5402]], "relaxed_in": "r²SCAN", "starting_structure": "a calculated one from the Open Quantum Materials Database"}, "values": {"sites": {"Co1": {"Vzz_1e21_V_per_m2": 0.0}, "Co2": {"Vzz_1e21_V_per_m2": -2.56, "asymmetry": 0.1, "Vzz_axis": "at 51° to its shortest bond (to Co)", "isotope": "59Co", "quadrupole_coupling_size_MHz": 26.0, "highest_NQR_line_MHz": 5.57}, "Ni1": {"Vzz_1e21_V_per_m2": 0.17, "asymmetry": 0.0, "isotope": "61Ni", "quadrupole_coupling_size_MHz": 0.671, "highest_NQR_line_MHz": 0.336}, "Ni2": {"Vzz_1e21_V_per_m2": 1.73, "asymmetry": 0.85, "isotope": "61Ni", "quadrupole_coupling_size_MHz": 6.79, "highest_NQR_line_MHz": 3.78}}}, "ground_state": {"method": "r²SCAN", "program": "our DFT code", "energy_above_hull_meV_per_atom": 83, "magnetic_order": "ferromagnetic"}, "notes_on_the_results": {"notes": ["By Löwdin's projections, Co2's d orbitals hold 7.74 electrons, and dxy + dx²−y² − (dxz + dyz)/2 − dz² is −0.08, with z along the axis of Vzz. These counts move charge from anions to cations, so they compare only between sites with like neighbours, and to about 0.03 electron. A positive imbalance makes Vzz more positive, but uneven p orbitals, which aren't counted, often outweigh it.", "The gradient at Ni1 and Ni2 is less sure than the known error says. In our repeats of gradients over 0.3 × 10²¹ V/m² that passed our other checks, our DFT code's and VASP's sizes differed by over a quarter at 17 of 48 sites of Ni and 12 of 44 of Ir, against 4% of all others.", "At Ni1 and Ni2, a coarser mesh of k-points may change the gradient by up to a quarter, or by 0.04 × 10²¹ V/m² where it is small.", "Where the asymmetry is near 1, Vzz's sign and axis say little."]}, "run_times": {"this_property": ["Our DFT code, r²SCAN single point with electric field gradients, 2 runs (29 atoms, spin-polarised): 1.7 min (6×6×6 k-mesh) and 2.4 min (7×7×7 k-mesh) on 16 vCPUs (Intel Xeon).", "Our DFT code, r²SCAN single point (29 atoms, 7×7×7 k-mesh, spin-polarised): 2.4 min on 16 vCPUs (Intel Xeon).", "Together these used 1.7 vCPU-hours."]}}